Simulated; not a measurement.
{"step": "Ti(C6H6)* → Ti* + C6H6*", "abbreviations": {"C6H6": "benzene, C6H6"}, "face": "C54-TiSi₂(131)", "about": "Part of a network of reactions for the thermal atomic layer deposition of TiSi2 on itself. The slab was cut from the crystal at rev-vdW-DF2's lattice (a = 4.805, b = 8.267, c = 8.541 Å), and is 7.5 Å thick, with its lowest 50% of atoms held and Si and Ti outermost. In rev-vdW-DF2 its surface energy is 10% above that of the lowest face that was tried, (111), at chemical potentials midway between those of the film's equilibria with its two neighbouring solids. In rev-vdW-DF2's tests of this slab with Cl, CO and an adatom, a finer k-mesh than the energies' moved an energy of adsorption by up to 0.01 eV (0.8%), a wider cell (where the site was the same) by 0.008 eV (0.5%), and more held layers by 0.01 eV (0.7%), where the percentages are of those energies' mean size. By rev-vdW-DF2's static energies this ending would take up more Si even at the film's Si-poor limit, so a lone fragment here binds to a face that would probably be partly covered. The film is taken to be this form of the crystal, though it may grow in another, or be amorphous.", "method": "Plane-wave PAW DFT in our DFT code. rev-vdW-DF2 made the structures and vibrations, from starts that learned potentials proposed, and r²SCAN+rVV10, optB88-vdW and RPBE are single points on those structures. optB88-vdW is close kin to rev-vdW-DF2, so their agreement shows little, and RPBE has no dispersion, so it binds large fragments too weakly. A star marks what is adsorbed. Each fragment is alone in its cell on a clean face, where a film that grows is crowded and rough. Energies are electronic, with no zero-point energy unless they say so. The slab is Ti24Si48, with its lowest 36 atoms held, in a cell of 1.11 nm² by 27.5 Å, with a dipole correction. Its k-mesh is 2×2 shifted for structures and 3×3 shifted for energies, which are extrapolated from a Gaussian smearing of 0.2 eV. Each energy had a search for lower electronic states. rev-vdW-DF2's also tested for a magnet, and the other methods have spin only where it found one. Wavenumbers are with the slab held still, so by the reduced mass the stretch of a bond to one of its atoms is too low, by up to about half where that atom is much the lighter. Reactants and products are each at their lowest found, and apart, from runs that aren't among those timed here. Atoms count as bonded within 1.22 times the sum of their covalent radii plus 0.1 Å, and hollows of different stacking aren't told apart.", "search": "The learned potential PET-MAD began 64 scans, and refined the lowest. DFT tried 1 of the lowest paths, and a lower one may exist. Moves between sites and conformers are taken to be faster than the step. One calculator jumped between all these structures, which is the likely cause of any warning on its trajectory's energy.", "known_errors": ["Against 15 barriers of small molecules on Ru, Rh, Ir and NiAl, derived from measurements (three are those of functionals that match molecular beams, one of them RPBE), the mean absolute error was 0.41 eV (46% of the mean size) in rev-vdW-DF2, 0.50 (55%) in r²SCAN+rVV10, 0.35 (39%) in optB88-vdW and 0.16 (18%) in RPBE. On average rev-vdW-DF2 put the 7 from the gas 0.56 eV (77%) too low, the 5 splittings on the surface 0.29 eV (31%) too low and the 3 recombinations 0.28 eV (22%) too high. In rev-vdW-DF2, 29 differences between them of over 0.2 eV (0.87 on average) were 58% off, and 86% had the right sign. So rev-vdW-DF2 missed our pass mark (0.2 eV and 25%, with differences under 50% off and 85% right in sign). RPBE met it. Trends between faces are barely tested. No measured case had a halogen, a precursor or a large ligand, or was on Mo or a silicide.", "In all 26 whole reactions that were checked against tabulated enthalpies (of metal halides, carbonyls and RuO₄), all four methods put the way from the gaseous precursor to the film too far uphill, by a mean 1.6 to 1.9 eV a molecule (47% to 57% of the mean size). Their spread doesn't show this error, and how it's shared among the steps is unknown.", "A random 162 steps were searched again on PET-MAD alone, about three times as hard and from another seed. In rev-vdW-DF2 its top was over 0.1 eV lower (about 14% of a typical barrier) in 24, and that much higher in 11. Only 10 of the lower ones were converged saddles that lead to the products, and those were at most 0.5 eV lower.", "As a test of the program alone, VASP made r²SCAN+rVV10 single points on the same structures for 1099 steps of smaller fragments without spin. Its barriers differed from our DFT code's by a mean 0.004 eV (0.6% of their mean size), and by at most 0.03."], "outcome": "On the lowest proposed path DFT couldn't converge this step's saddle, so the barrier is only an estimate, which may be too high or too low. The top is no stationary point: DFT relaxed it with its reacting coordinates held where PET-MAD's path was highest, and with springs on any other bond within the adsorbate that was about to part. Its distances from the slab were held too, as a first relaxation slid away from that point or was otherwise unsound. ", "reaction_energy_eV": {"rev-vdW-DF2": 0.92, "r²SCAN+rVV10": 1.03, "optB88-vdW": 0.93, "RPBE": 1.17, "range": "0.25 eV, 25% of their mean size (0.11 eV without RPBE)", "signs": "agree"}, "in_rev-vdW-DF2": {"apart": {"Ti(C6H6)*": "Ti to 3 Si and 2 Ti; C to 1 Ti", "Ti*": "Ti to 4 Si and 1 Ti", "C6H6*": "C to 1 Ti (×6)"}, "at_the_top": {"bonds_to_the_slab_Å": {"Ti1–Si(s)": [2.36, 2.42, 2.51, 3.02], "Ti1–Ti(s)": [2.74, 3.36], "C12–Ti(s)": [2.65]}, "own_bonds_Å": {"C2–C4": 1.39, "C4–C6": 1.4, "C6–C8": 1.39, "C8–C10": 1.4, "C2–C12": 1.41, "C10–C12": 1.4}, "bader_charge_e": 0.79, "bader_charges_e": {"Ti1": 0.91, "C2": -0.02, "C4": -0.01, "C6": -0.03, "C8": -0.03, "C10": -0.11, "C12": -0.12}, "work_function_eV": {"clean": 4.38, "with_it": 3.51}, "d_band_centre_of_the_bonded_atoms_when_clean_eV": 1.16, "largest_move_of_a_slab_atom_Å": 0.39, "wavenumbers_cm-1": "7 31 51 60 82 153 163 216 262 380 401 594 596 668 685 815 829 919 946 971 979 998 1021 1029 1127 1152 1160 1327 1343 1451 1458 1558 1568 3030 3062 3069 3073 3087 3098", "structure_Å": "Ti1 0.00 0.00 1.06; C2 -0.43 -4.73 2.98; H3 -1.16 -5.51 2.76; C4 -0.77 -3.64 3.76; H5 -1.79 -3.54 4.14; C6 0.18 -2.65 4.05; H7 -0.09 -1.80 4.68; C8 1.47 -2.77 3.54; H9 2.22 -2.01 3.76; C10 1.83 -3.87 2.74; H11 2.86 -4.00 2.42; C12 0.88 -4.87 2.49; H13 1.18 -5.81 2.00; Ti(s) 0.44 0.77 -2.18; Ti(s) -2.13 0.00 -0.67; Si(s) 0.44 -1.36 -0.82; Si(s) -1.60 -2.40 0.18; Si(s) 2.21 0.70 0.11; Si(s) -0.79 2.05 0.05; Ti(s) 0.97 -3.63 0.15"}}, "run_times": ["a search for a fragment's poses with the learned potential PET-MAD (85 atoms): 526 s on 16 vCPUs (AMD EPYC).", "a search for a step's saddles with the learned potential PET-MAD (85 atoms): 1,323 s on 16 vCPUs (Intel Xeon).", "rev-vdW-DF2 search for a saddle and its ends in our DFT code, with the learned potential PET-MAD choosing the steps (85 atoms): 1,685 s on 16 vCPUs (Intel Xeon).", "rev-vdW-DF2 relaxation of a slab in our DFT code (72 atoms): 31 s on 16 vCPUs (AMD EPYC).", "rev-vdW-DF2 single point on a slab in our DFT code, with a search for lower electronic states, 3 runs (72 to 85 atoms): 82 to 1,055 s each on 16 vCPUs (AMD EPYC, Intel Xeon).", "r²SCAN+rVV10 single point on a slab in our DFT code, with a search for lower electronic states, 2 runs (72 to 85 atoms): 154 to 293 s each on 16 vCPUs (Intel Xeon).", "optB88-vdW single point on a slab in our DFT code, with a search for lower electronic states, 2 runs (72 to 85 atoms): 39 s each on 16 vCPUs (AMD EPYC).", "RPBE single point on a slab in our DFT code, with a search for lower electronic states, 2 runs (72 to 85 atoms): 40 to 52 s each on 16 vCPUs (AMD EPYC, Intel Xeon).", "rev-vdW-DF2 relaxation of a held top in our DFT code, with the learned potential PET-MAD choosing the steps (85 atoms): 69 s on 16 vCPUs (AMD EPYC).", "rev-vdW-DF2 force constants of an adsorbate by finite differences in our DFT code, 3 runs (85 atoms): 297 to 502 s each on 16 vCPUs (AMD EPYC, Intel Xeon)."]}